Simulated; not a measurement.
{"formula": "LaRh2Zn4", "space_group": "P4_2/mnm", "property": "orbital make-up of the electronic states", "method": {"name": "r²SCAN, with Löwdin's projections of the states", "program": "our DFT code", "known_error": "In our tests on 61 crystals, our DFT code and VASP agreed within 0.05 eV on a centre and 1 point on a share nine times in ten, but another choice of orbitals often changes a share by 10 to 60% of itself, and typically moves a centre by 0.1 eV, or by 0.3 for an early metal's d and 0.7 for a metal's p."}, "notes": ["Our DFT code projects the states on free atoms' orbitals, made orthogonal by Löwdin's method, and our own script averages over energy, so counts and shares are approximate.", "A shell's centre is the mean energy of the middle 80% of its filled states, over all its element's atoms, and its marks are the means around their 10% and 90% points. Its count includes its share of the bonds, so a formally empty shell has one too.", "In our tests against measurement (in arXiv:1505.05245 and arXiv:2007.11150), r²SCAN put the d states of Zn and Cd 1.6 to 3.2 eV too high.", "Energies are from the Fermi level, and states are counted down to −12 eV, or −17 for La 5d and Zn 3d. A shell may have gaps between its marks, so its centre is a mean and needn't be a level. Weight in a distant band can pull a mark far out, and the centre too.", "Densities of states are of both spins, and are converged to about 5%, except beside narrow peaks and in dips. Those at the Fermi level are averaged over about 0.1 eV, so beside a steep edge they take in its tail.", "The d shell of La is wide enough to take in part of the neighbours' states, so its weight in the filled states and at the Fermi level can be too high.", "The f shell of La is empty in the free atom, so its count is mixed in from other states, and its weight in the filled states and at the Fermi level depends much on the projection."], "caution": "Some of these results are doubtful; see the notes after them.", "values": {"filled_shells": {"La 5d": {"electrons_per_atom": 2.4, "centre_eV": -2.82, "lower_mark_eV": -6.0, "upper_mark_eV": -0.6}, "La 4f": {"electrons_per_atom": 0.2, "centre_eV": -1.76, "lower_mark_eV": -4.0, "upper_mark_eV": -0.4}, "Rh 4d": {"electrons_per_atom": 8.7, "centre_eV": -2.23, "lower_mark_eV": -4.1, "upper_mark_eV": -1.2}, "Zn 3d": {"electrons_per_atom": 10.0, "centre_eV": -7.34, "lower_mark_eV": -7.8, "upper_mark_eV": -6.9}}, "states_at_the_fermi_level_per_eV_per_atom": 0.35, "mean_states_per_eV_per_atom_in_ranges_from_the_fermi_level": {"−1.5 to 0 eV": 0.46, "−0.3 to 0 eV": 0.36, "0 to 0.3 eV": 0.36, "0 to 1.5 eV": 0.41}, "shares_at_the_fermi_level_percent": {"Rh 4d": 27, "La 5d": 20, "La 4f": 3, "Zn 3d": 1, "the rest": 49}, "states_at_the_fermi_level_per_eV_per_atom_of_its_element": {"La 5d": 0.49, "La 4f": 0.063, "Rh 4d": 0.33, "Zn 3d": 0.009}}, "structure": {"cell": {"a": 7.672, "c": 4.034}, "sites": [["La", "2a", 0, 0, 0], ["Rh", "4f", 0.2884, 0.2884, 0], ["Zn", "8i", 0.1468, 0.5929, 0]], "relaxed_in": "r²SCAN", "starting_structure": "a calculated one from the Alexandria database"}, "ground_state": {"method": "r²SCAN", "program": "our DFT code", "energy_above_hull_meV_per_atom": 40, "magnetic_order": "none"}, "notes_on_the_results": {"notes": ["Within 1.5 eV of the Fermi level the density of states, per eV and atom and averaged over about 0.1 eV, is highest (0.96) at the lower end of that range. Within 1.5 eV of the Fermi level it is lowest (0.34) at −0.40 eV.", "The rest of the states lies in shells that aren't named, such as most elements' outer s, or in no orbital, as between the atoms. At the Fermi level it is so large that the named shells are a poor description. Most metals' empty p shells aren't projected on, so their neighbours' counts and shares take in part of that weight."]}, "run_times": {"this_property": ["Our DFT code, r²SCAN single point with density of states (14 atoms, 225 k-points, 1,296-point k-mesh for the density of states): 32 s on 16 vCPUs (Intel Xeon)."]}}